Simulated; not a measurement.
{"formula": "(H3O)2KAlF6", "space_group": "Pa-3", "property": "lattice thermal conductivity", "of": {"temperature_K": 600}, "method": {"name": "the phonons' Boltzmann equation with three-phonon, four-phonon and isotope scattering, and wave-like tunnelling between branches, on forces from r²SCAN", "program": "The DFT code, phono3py 4.13 and FourPhonon 1.3, with our own scripts for the force constants", "known_error": "In our tests near 300 K, some in PBEsol, crystals that were too anharmonic for this method or had imaginary modes came out at 0.3 to 4 times the measured value."}, "notes": ["Wavevectors q are in the reciprocal axes of the conventional cell.", "The remaining notes are on the crystal's structure and ground state.", "The gap in r²SCAN is typically 20 to 30% too narrow, by our tests."], "caution": "Some of these results are doubtful; see the notes after them.", "values": {"conductivity_W_per_m_K": null}, "structure": {"cell": {"a": 8.602}, "sites": [["K", "4a", 0, 0, 0], ["Al", "4b", 0.5, 0.5, 0.5], ["O", "8c", 0.1934, 0.1934, 0.1934], ["H", "24d", 0.1375, 0.2017, 0.6993], ["F", "24d", 0.0491, 0.0606, 0.6959]], "relaxed_in": "r²SCAN", "starting_structure": "a measured one from the Crystallography Open Database"}, "ground_state": {"method": "r²SCAN", "program": "dft", "energy_above_hull_meV_per_atom": 0, "magnetic_order": "none"}, "notes_on_the_results": {"notes": ["The conductivity isn't settled, since in displacements as large as thermal motion's at 600 K the cubic forces are 31.8% of the harmonic ones, and we trust force constants of the lattice at rest only up to 30%. The fitted force constants give no imaginary phonon.", "The calculation gives its phonons a mean width of 13.8% of their frequencies, which is too wide for the method, whose limit is 8%. That width may be the method's error, since the crystal has stiff bonds, with phonons up to 2856 cm⁻¹, and where such bonds swing, as in a molecular ion, this method can overstate four-phonon scattering. Without four-phonon scattering, whose calculated rates are unsure once they are so high, the mean width would be 5.5%. The solution itself came to 1.52 W/(m K), as a mean over directions. That and the figures below may be far off, and count as no values. In our tests, crystals that were too anharmonic mostly came out at 0.4 to 0.9 times their measured conductivities, but CuI at 4 times. The force constants were fitted to the forces in 22 randomly displaced supercells, with Born charges found by perturbation theory with r²SCAN.", "The heat capacity is 3.08 MJ/(m³ K). In displacements as large as classical thermal motion's, the cubic forces are 32% of the harmonic ones. The strongest bonds set that figure, which says little of a loosely held atom. Over all the modes, most of which carry little heat, the phonons' widths are on average 13.8% of their frequencies, and would be 5.5% without four-phonon scattering. Four-phonon collisions make 28% of the scattering of those that carry the heat.", "Half of the heat is carried by phonons below 45 cm⁻¹, and nine tenths below 223, in a spectrum that reaches 2856 and whose widest gap runs from 1668 to 2572. Half is carried by free paths of over 5.1 nm, in modes that hold 0.37% of the heat capacity. Half is carried by phonons that are faster than 2.4 km/s, and half by those that live longer than 2.3 ps. These medians follow whichever modes still carry the heat, so more scattering can raise them.", "By frequency, in steps of 50 cm⁻¹ from zero, the shares of the heat are 58, 25, 4, 1, 3, 1, 1, 1 and 2%, with 4% above 450. By branch, counted from the lowest at each wavevector, the first 6 carry 26, 26, 22, 2, 0 and 1%, and the other 186 together 22%.", "These are the 8 modes with the largest shares of the heat on this mesh of 125 wavevectors, each with its number of equivalent wavevectors, its frequency, speed and lifetime, and their joint share: branch 2 at q = (1/5, 0, 0), ×6, 21 cm⁻¹, 2.6 km/s, 10 ps, 10.0%; branch 3 at q = (1/5, 1/5, 0), ×12, 51 cm⁻¹, 4.0 km/s, 2.3 ps, 9.3%; branch 3 at q = (1/5, 0, 0), ×6, 38 cm⁻¹, 4.7 km/s, 3.0 ps, 9.3%; branch 1 at q = (1/5, 0, 0), ×6, 19 cm⁻¹, 2.4 km/s, 9.0 ps, 7.5%; branch 1 at q = (1/5, 1/5, 0), ×12, 28 cm⁻¹, 2.5 km/s, 4.3 ps, 6.7%; branch 2 at q = (1/5, 1/5, 0), ×12, 30 cm⁻¹, 2.7 km/s, 2.4 ps, 4.3%; branch 2 at q = (2/5, 1/5, 1/5), ×24, 49 cm⁻¹, 2.3 km/s, 1.7 ps, 3.3%; branch 1 at q = (2/5, 1/5, 1/5), ×24, 47 cm⁻¹, 2.1 km/s, 1.8 ps, 3.0%. The modes nearest Γ also stand for the longer waves that the mesh misses, so their shares, and those of the lowest frequencies, depend on the mesh. The four-phonon rates are sampled at random, so the lifetime and share of a mode that is scattered mostly that way can be far off.", "It would be 13% higher without four-phonon scattering, the same with one isotope of each element, and the same by relaxation times. Tunnelling between modes gives 74% of it, or 1.1 W/(m K), which is left out of the shares of the heat above. Our own correction for the longest sound waves, which phono3py's mesh samples poorly, gives 5% of the conductivity. In grains of 100 nm, whose walls scatter every phonon, it is 1.49 W/(m K), or 98% as much. That includes 1.1 W/(m K) of tunnelling, which was calculated again with the walls' scattering added to the modes' widths. Of the heat in those grains, tunnelling aside, half is carried below 46 cm⁻¹ and nine tenths below 230, and the lowest three branches carry 72%. Tunnelling isn't calculated again for the mean values without four-phonon scattering and with one isotope of each element, but is held at 1.1 W/(m K).", "By the fitted force constants, the lowest optical mode at Γ is 57 cm⁻¹, with 46% of its kinetic energy on F, 26% on K, 15% on O and 10% on Al; and the lowest mode of the waves that double the cell, at X, is 45 cm⁻¹, moving the atoms mostly across the wavevector, with 51% of its kinetic energy on F, 19% on K, 16% on O and 12% on Al. A mode can be low because its atoms are heavy, so these shares needn't show which atom is held most loosely.", "At 600 K its phonons are strongly damped. Heat then also shifts their frequencies, which is left out, and can change the value by a third or more. The widths and the four-phonon share may be too high, and the conductivity too low, since the crystal has stiff bonds, with phonons up to 2856 cm⁻¹, and where such bonds swing, as in a molecular ion, this method can overstate four-phonon scattering. Hydrogen's zero-point motion is large, and its effect on the force constants is left out. In our test, r²SCAN gave LiH 1.5 times its measured conductivity, and NaH 3 times a pressed pellet's.", "A separate calculation of its harmonic spectrum, by frozen waves, found no imaginary mode at its own wavevectors."]}, "run_times": {"this_property": ["Drawing of randomly displaced supercells: 6 s on 4 vCPUs (AMD EPYC).", "r²SCAN single point, 26 runs: from 12 s (192 atoms, 2 k-points) to 49 s (320 atoms, 4 k-points) on 16 vCPUs (AMD EPYC), summing to 9.1 min.", "r²SCAN DFPT permittivity and Born charges with their ground state (64 atoms, 3×3×3 k-mesh, further k-points of its own for the field's response): 25 s on 16 vCPUs (AMD EPYC).", "phono3py and FourPhonon, phonon Boltzmann transport with three-phonon scattering and randomly sampled four-phonon processes, after a fit of force constants to given forces (64 atoms, 125 three-phonon q-points): 10 min on 16 vCPUs (AMD EPYC).", "Together these used 5.2 vCPU-hours."]}}